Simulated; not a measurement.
{"formula": "CoRh2Al3", "space_group": "P4/mmm", "property": "magnetic moments under pressure", "method": {"name": "r²SCAN, from cells of slightly less and more volume with the shape and atoms relaxed, at 0 K", "program": "dft", "known_error": "In our tests of r²SCAN on three strongly magnetic metals, the net moment's fall with pressure was within 12% of the measured one in two of them, but three times too small in YFe₂, and in 29 crystals whose d ln m/d ln V was 1 or more, another meta-GGA found no magnetic order in half, and typically differed by a factor of two in the rest."}, "notes": ["The remaining notes are on the crystal's structure and ground state.", "r²SCAN puts the magnetic metals Cr, Fe and Co too low in energy beside many of their compounds, so one that has been made can seem unstable, most of all where that element is among its competing phases.", "r²SCAN can give a metal moments that are too large, or that the real one lacks, and can choose the wrong order."], "caution": "The crystal's structure or ground state is in some doubt; see the notes after the results.", "structure": {"cell": {"a": 2.945, "c": 8.734}, "sites": [["Co", "1a", 0, 0, 0], ["Rh", "2g", 0, 0, 0.3287], ["Al", "1d", 0.5, 0.5, 0.5], ["Al", "2h", 0.5, 0.5, 0.1546]], "relaxed_in": "r²SCAN", "starting_structure": "a calculated one from the Alexandria database"}, "values": {"log_moment_slope_with_log_volume": 2.54, "hydrostatic_bulk_modulus_GPa": 203}, "ground_state": {"method": "r²SCAN", "program": "dft", "energy_above_hull_meV_per_atom": 3, "magnetic_order": "ferromagnetic", "kind_of_order_is_decided_in_this_method": false}, "notes_on_the_results": {"notes": ["With 2% less and more volume (steps of 0.02 in ln V), and the shape and atoms relaxed, in the same magnetic order, the pressure changes by +4.26 and −3.88 GPa, which is a bulk modulus of 203 GPa. Each 1% of volume changes a by 0.34% and c by 0.32%.", "The integral of the spin density's size, which is 0.16 μB per atom, changes by −4.85% when squeezed and by +5.33% when stretched, so d ln m/d ln V is 2.54. The net moment changes by −0.015 and +0.017 μB per formula unit.", "The remaining notes are on the crystal's structure and ground state.", "The magnetic order is undecided, since the lowest states are too close to rank with confidence."]}, "run_times": {"this_property": ["r²SCAN relaxation in a fixed cell, 7 runs (6 atoms, 1,152 k-points, spin-polarised): from 8 s (2 steps) to 19 s (3 steps) on 16 vCPUs (Intel Xeon), summing to 81 s."]}}